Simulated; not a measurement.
{"formula": "MgZn2Al", "space_group": "P4/mmm", "property": "electric field gradients and quadrupole couplings", "method": {"name": "r²SCAN", "program": "dft", "known_error": "In our tests on 74 crystals, 83 quadrupole couplings of various elements lay typically 10% from the measured ones, and within 25% four times in five, though small ones can be far off."}, "notes": ["The gradients are for atoms at rest. Vzz is the tensor's principal value of largest size. A coupling is the size of eQVzz/h, for the isotope's tabulated quadrupole moment Q (Stone, IAEA, INDC(NDS)-0833, 2021)."], "caution": "Some of these results are doubtful; see the notes after them.", "structure": {"cell": {"a": 4.079, "c": 3.906}, "sites": [["Mg", "1a", 0, 0, 0], ["Zn", "2e", 0, 0.5, 0.5], ["Al", "1c", 0.5, 0.5, 0]], "relaxed_in": "r²SCAN", "starting_structure": "a calculated one from the Alexandria database"}, "values": {"sites": {"Mg": {"Vzz_1e21_V_per_m2": 0.08, "asymmetry": 0.0, "isotope": "25Mg", "quadrupole_coupling_size_MHz": 0.399, "highest_NQR_line_MHz": 0.12}, "Zn": {"Vzz_1e21_V_per_m2": 0.84, "asymmetry": 0.24, "isotope": "67Zn", "quadrupole_coupling_size_MHz": 2.48, "highest_NQR_line_MHz": 0.734}, "Al": {"Vzz_1e21_V_per_m2": 0.67, "asymmetry": 0.0, "Vzz_axis": "along c", "isotope": "27Al", "quadrupole_coupling_size_MHz": 2.39, "highest_NQR_line_MHz": 0.716}}}, "ground_state": {"method": "r²SCAN", "program": "dft", "energy_above_hull_meV_per_atom": 112, "magnetic_order": "none"}, "notes_on_the_results": {"notes": ["By Löwdin's projections, Al's p orbital along the axis of Vzz holds 1.04 electrons, and the two across it 1.13 each on average. These counts move charge from anions to cations, so they compare only between sites with like neighbours, and to about 0.03 electron. In our tests an imbalance of under 0.2 electron followed the gradient poorly.", "At Mg and Zn, a coarser mesh of k-points may change the gradient by up to a quarter, or by 0.04 × 10²¹ V/m² where it is small."]}, "run_times": {"this_property": ["r²SCAN single point with electric field gradients (4 atoms, 15,200 k-points): 13 s on 16 vCPUs (AMD EPYC).", "r²SCAN single point with electric field gradients (4 atoms, 5,880 k-points): 21 s on 4 vCPUs (AMD EPYC).", "r²SCAN single point (4 atoms, 3,168 k-points): 17 s on 4 vCPUs (AMD EPYC).", "Together these used 6.0 vCPU-minutes."]}}